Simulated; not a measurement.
{"formula": "Zn2Mn(AsO4)2", "space_group": "P-1", "property": "magnetic ground state among collinear orders", "method": {"name": "r²SCAN+U (U = 1.7 eV on Mn)", "program": "dft", "known_error": "On oxides and halides with a U in our tests, it told rightly whether a magnet has a net moment or is an antiferromagnet in 158 of 184, missed measured ordered moments by 0.3 μB on average, and gave an order to 10 of 11 that really have none. Its competing phases and elements may have used one too. Put on one zero, their energies agreed within 0.13 meV per atom in nine of ten, but about one magnetic run in fifty ended in another state."}, "notes": ["The moments are spins alone, and a site's is that within a sphere whose radius is about 0.4 of its atom's shortest bond.", "In our tests on oxides of divalent Mn or Ni, the gap in r²SCAN with a U was mostly too narrow, by up to 1.8 eV."], "caution": "Some of these results are doubtful; see the notes after them.", "values": {"magnetic_order": "antiferromagnetic", "kind_of_order_is_decided_in_this_method": true, "net_moment_μB_per_formula_unit": 0.0, "site_moments_μB": {"Mn": [4.14, -4.14]}, "list_of_orders": [{"order": "the ground state's order (spins opposed in all of the Mn–Mn pairs at 5.27 Å, all at 5.29 Å and none at 6.63 Å)", "energy_meV_per_magnetic_atom": -0.7}, {"order": "spins opposed in all of the Mn–Mn pairs at 5.27 Å, all at 5.29 Å and all at 6.63 Å", "energy_meV_per_magnetic_atom": -0.7}, {"order": "spins opposed in none of the Mn–Mn pairs at 5.27 Å, all at 5.29 Å and none at 6.63 Å", "energy_meV_per_magnetic_atom": -0.6}, {"order": "spins opposed in none of the Mn–Mn pairs at 5.27 Å, all at 5.29 Å and all at 6.63 Å", "energy_meV_per_magnetic_atom": -0.5}, {"order": "parallel spins", "energy_meV_per_magnetic_atom": 0}]}, "structure": {"cell": {"a": 5.291, "b": 5.272, "c": 6.626, "alpha": 73.4, "beta": 87.52, "gamma": 66.02}, "sites": [["Zn", "2i", 0.2846, 0.233, 0.3101], ["Mn", "1a", 0, 0, 0], ["As", "2i", 0.3515, 0.3843, 0.7772], ["O", "2i", 0.1079, 0.723, 0.6786], ["O", "2i", 0.2451, 0.217, 0.0009], ["O", "2i", 0.3378, 0.607, 0.1781], ["O", "2i", 0.3999, 0.1733, 0.6149]], "relaxed_in": "r²SCAN+U (U = 1.7 eV on Mn)", "starting_structure": "a calculated one from the Open Quantum Materials Database"}, "ground_state": {"method": "r²SCAN+U", "program": "dft", "energy_above_hull_meV_per_atom": 9}, "notes_on_the_results": {"notes": ["By their coarse meshes of k-points, the list's energies can be several meV off.", "The lowest orders that were compared lie within 1 meV per magnetic atom of each other, so in this method the crystal would order only below about 10 K, if at all, unless other pairs of spins couple more strongly.", "Spins are opposed in all of the Mn–Mn pairs at 5.27 Å and in all at 5.29 Å. The spins form alternating (110) layers, 4.3 Å apart.", "This is the lowest state found from eight collinear starts. The list's distances and energies, per Mn, are from rougher runs with fewer k-points, on the structure relaxed from parallel spins. With the full k-points, and relaxed only where that promised a gain, this state lies 0.7 meV per Mn below parallel spins. Relaxing this order promised next to no gain, so its structure is the one to which the parallel start relaxed. The list leaves out further states, from −0.1 up."]}}